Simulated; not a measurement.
{"formula": "SrAg5Ge2", "space_group": "Immm", "property": "Bader charges", "method": {"name": "r²SCAN, with Bader's analysis of the density", "program": "our DFT code", "known_error": "In our tests on over 100 crystals, our DFT code's and VASP's mean charges of an element differed by 0.01 e in the median, and by about 0.3 e at most, in perchlorates, where our DFT code's match a calculation with all the electrons."}, "notes": ["A Bader charge is not an oxidation state: in a salt it's usually smaller, and in an alloy it also counts how the atoms share the space.", "Our own script averages the atoms' charges, and gives any maximum of the density on a bond between two like atoms of a non-metal or metalloid to those atoms.", "Electrons between the atoms, as in an electride, count as an atom's unless the density has a maximum there."], "structure": {"cell": {"a": 4.381, "b": 7.613, "c": 9.877}, "sites": [["Sr", "2a", 0, 0, 0], ["Ag", "2d", 0.5, 0, 0.5], ["Ag", "8l", 0, 0.1827, 0.3499], ["Ge", "4j", 0.5, 0, 0.241]], "relaxed_in": "r²SCAN", "starting_structure": "a calculated one from the Alexandria database"}, "values": {"mean_charges_e": {"Sr": 1.43, "Ag": -0.17, "Ge": -0.3}, "mean_basin_volumes_Å3": {"Sr": 19.9, "Ag": 20.8, "Ge": 20.4}}, "ground_state": {"method": "r²SCAN", "program": "our DFT code", "energy_above_hull_meV_per_atom": 94, "magnetic_order": "none"}, "run_times": {"this_property": ["Our DFT code, r²SCAN single point with Bader charges (8 atoms, 540 k-points): 17 s on 4 vCPUs (AMD EPYC)."]}}